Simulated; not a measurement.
{"material": "amorphous Ta₂O₅ on GaAs", "family": "amorphous insulators on silicon, germanium and other cubic channels", "design": {"channel": "GaAs", "host": "Ta", "guest": null, "share": 0.3, "nitrogen": 0}, "what": "one periodic stack of amorphous Ta₂O₅ and GaAs(001), with two interfaces", "formula": "Ga48Ta36As40O102", "method": "A stack is periodic, with two abrupt interfaces on GaAs(001), and has no native oxide, interlayer, hydrogen or fixed charge. Both of the channel's faces end in Ga. The insulator has just enough extra anions to take the electrons of the faces' cut bonds. The insulator was melted and quenched between the faces by the learned potential PET-MAD, with every mass set to 25 u, under restraints that keep the channel whole, its back bonds free of anions, the anions apart and the film unpolarised. Then r²SCAN relaxed it for up to about eight steps at one k-point, with the channel's inner planes held, and lined up the two sides by the potentials at their atoms. The insulator's edges are medians over 6 cells of the glass alone, which PET-MAD quenched and r²SCAN relaxed. They are from PBE0 with 1/ε∞ of exact exchange, in one snapshot of PET-MAD's zero-point and 300 K vibrations. The channel's edges are HSE06's at r²SCAN's lattice, with the valence edge raised as spin–orbit coupling raises r²SCAN's. The code is our DFT code, but for the channel's lattice and spin–orbit shift and the glass's ε∞, which are VASP's.", "check_against_measurements": {"summary": "This method failed its check, against internal photoemission from one group on 12 channels and photoemission from seven groups on silicon. Between channels, a change in the insulator's conduction edge over the channel's valence edge was 0.68 eV off (root mean square), where 0.5 was allowed and predicting no change gives 0.70. A change of insulator was 0.69 eV off for electrons, against 0.64, and 0.87 for holes, against 0.92. Without silica, both were about twice as far off as predicting no change. Against internal photoemission, the conduction edges of insulators other than silica lay 0.5 eV too low on silicon, on average, and 0.5 eV too high on germanium. Barriers for holes were 0.7 eV too high on average, and Al₂O₃'s and HfO₂'s on silicon 0.9 to 2.3 eV too high. Nine of the alloy channels weren't compared, SiGe among them. The channel's gap, which the barrier for electrons subtracts, is unchecked, as are the density, the permittivity and the bonds.", "properties": {}}, "caveats": ["The potential feels no long-range field, and it sets where the ions near the interface end up, and so the interface's dipole. Melting eight pairs again in r²SCAN moved their mean barriers by up to 0.7 eV, and the standard errors leave that out.", "A stack has a gap if r²SCAN gives it over 0.3 eV at its one k-point. The others are averaged in, and the mean is unsound if they are the majority.", "By our own rule, a cell is partly crystallised if its cations' strongest Bragg peak is over half a perfect crystal's. Glassy ones have 0.15 to 0.4 of it, and some lie between.", "The hybrid's gaps of these glasses can miss those of real films by about 2 eV either way. Silica's is 9.9 eV against a measured 8.9 (Afanas'ev and Stesmans, 2000)."], "this_stack": {"electron_barrier_ev": 1.357, "hole_barrier_ev": 3.09, "r2scan_gap_at_one_k_point_ev": 1.688}, "mean_of_all_stacks": {"electron_barrier_ev": 1.08, "hole_barrier_ev": 3.368, "percent_with_a_gap": 90.0}, "partly_crystallised": false, "strongest_bragg_peak_of_the_cations": 0.25, "mean_atom_of_the_channel_faces": {"bonds_to_insulator_anions": 2.125, "bonds_to_insulator_cations": 0.0, "bonds_along_the_face": 0.0, "share_with_under_four_bonds": 0.0}, "largest_force_left_ev_angstrom": 0.81, "quench_ps": 14.1, "structure_from_learned_potential": {"lattice_angstrom": [[11.336, 0.0, 0.0], [0.0, 11.336, 0.0], [0.0, 0.0, 32.909]], "sites_fractional": [["Ga", 0.9637, 0.9753, 0.4295], ["Ga", 0.2731, 0.2666, 0.432], ["Ga", 0.9649, 0.491, 0.4362], ["Ga", 0.2556, 0.7756, 0.4378], ["Ga", 0.4841, 0.9698, 0.4269], ["Ga", 0.7716, 0.2734, 0.4499], ["Ga", 0.4801, 0.4716, 0.4149], ["Ga", 0.7636, 0.7802, 0.4232], ["As", 0.1188, 0.377, 0.3941], ["As", 0.3723, 0.1206, 0.3886], ["As", 0.12, 0.8731, 0.3897], ["As", 0.3609, 0.6308, 0.3896], ["As", 0.6358, 0.3584, 0.3863], ["As", 0.8645, 0.1346, 0.3931], ["As", 0.6205, 0.8772, 0.3807], ["As", 0.8683, 0.6222, 0.3873], ["Ga", 0.9988, 0.2474, 0.348], ["Ga", 0.2454, 0.998, 0.3453], ["Ga", 0.9994, 0.7443, 0.3455], ["Ga", 0.2405, 0.4982, 0.3464], ["Ga", 0.5009, 0.2452, 0.3445], ["Ga", 0.7516, 0.0099, 0.3446], ["Ga", 0.4951, 0.7447, 0.3435], ["Ga", 0.7458, 0.4965, 0.3442], ["As", 0.125, 0.125, 0.3014], ["As", 0.375, 0.375, 0.3014], ["As", 0.125, 0.625, 0.3014], ["As", 0.375, 0.875, 0.3014], ["As", 0.625, 0.125, 0.3014], ["As", 0.875, 0.375, 0.3014], ["As", 0.625, 0.625, 0.3014], ["As", 0.875, 0.875, 0.3014], ["Ga", 0.0, 0.0, 0.2584], ["Ga", 0.25, 0.25, 0.2584], ["Ga", 0.0, 0.5, 0.2584], ["Ga", 0.25, 0.75, 0.2584], ["Ga", 0.5, 0.0, 0.2584], ["Ga", 0.75, 0.25, 0.2584], ["Ga", 0.5, 0.5, 0.2584], ["Ga", 0.75, 0.75, 0.2584], ["As", 0.125, 0.375, 0.2153], ["As", 0.375, 0.125, 0.2153], ["As", 0.125, 0.875, 0.2153], ["As", 0.375, 0.625, 0.2153], ["As", 0.625, 0.375, 0.2153], ["As", 0.875, 0.125, 0.2153], ["As", 0.625, 0.875, 0.2153], ["As", 0.875, 0.625, 0.2153], ["Ga", 0.0, 0.25, 0.1722], ["Ga", 0.25, 0.0, 0.1722], ["Ga", 0.0, 0.75, 0.1722], ["Ga", 0.25, 0.5, 0.1722], ["Ga", 0.5, 0.25, 0.1722], ["Ga", 0.75, 0.0, 0.1722], ["Ga", 0.5, 0.75, 0.1722], ["Ga", 0.75, 0.5, 0.1722], ["As", 0.125, 0.125, 0.1292], ["As", 0.375, 0.375, 0.1292], ["As", 0.125, 0.625, 0.1292], ["As", 0.375, 0.875, 0.1292], ["As", 0.625, 0.125, 0.1292], ["As", 0.875, 0.375, 0.1292], ["As", 0.625, 0.625, 0.1292], ["As", 0.875, 0.875, 0.1292], ["Ga", 0.0004, 0.9954, 0.0848], ["Ga", 0.256, 0.2456, 0.0886], ["Ga", 0.9987, 0.5011, 0.089], ["Ga", 0.2522, 0.7531, 0.0819], ["Ga", 0.502, 0.9954, 0.0864], ["Ga", 0.7496, 0.2541, 0.0843], ["Ga", 0.4966, 0.5032, 0.0833], ["Ga", 0.7466, 0.7568, 0.0871], ["As", 0.1321, 0.3784, 0.051], ["As", 0.374, 0.1169, 0.0454], ["As", 0.1237, 0.878, 0.0376], ["As", 0.3799, 0.6327, 0.0344], ["As", 0.618, 0.3736, 0.0407], ["As", 0.8806, 0.1261, 0.0415], ["As", 0.6265, 0.8791, 0.0399], ["As", 0.8765, 0.6305, 0.0492], ["Ga", 0.0351, 0.2395, 0.0072], ["Ga", 0.2388, 0.0245, 0.9961], ["Ga", 0.9935, 0.7406, 0.0003], ["Ga", 0.2566, 0.4776, 0.0017], ["Ga", 0.4798, 0.2429, 0.9987], ["Ga", 0.7272, 0.0339, 0.9998], ["Ga", 0.5388, 0.7369, 0.9908], ["Ga", 0.739, 0.5236, 0.0085], ["O", 0.7567, 0.5628, 0.5968], ["O", 0.4454, 0.7395, 0.7121], ["O", 0.9247, 0.6043, 0.9034], ["O", 0.7272, 0.7979, 0.5754], ["O", 0.3446, 0.6285, 0.7857], ["O", 0.8665, 0.9329, 0.7177], ["Ta", 0.3691, 0.5956, 0.5715], ["Ta", 0.311, 0.7522, 0.7478], ["O", 0.2417, 0.9776, 0.5329], ["Ta", 0.2508, 0.008, 0.7053], ["O", 0.5623, 0.0395, 0.7155], ["O", 0.8054, 0.2329, 0.9064], ["O", 0.72, 0.4524, 0.7668], ["O", 0.6353, 0.4589, 0.5303], ["O", 0.2737, 0.0467, 0.7892], ["O", 0.2932, 0.7795, 0.8849], ["O", 0.78, 0.9567, 0.8693], ["O", 0.3948, 0.9289, 0.7424], ["O", 0.4039, 0.1932, 0.8169], ["O", 0.8712, 0.6203, 0.8223], ["Ta", 0.4303, 0.1098, 0.7665], ["O", 0.9263, 0.3801, 0.8033], ["O", 0.1326, 0.614, 0.8507], ["Ta", 0.505, 0.8864, 0.6926], ["O", 0.8249, 0.3211, 0.56], ["O", 0.6299, 0.2639, 0.483], ["Ta", 0.8324, 0.8737, 0.9178], ["O", 0.7699, 0.6305, 0.5168], ["O", 0.73, 0.8978, 0.7949], ["O", 0.5605, 0.83, 0.64], ["O", 0.0247, 0.8087, 0.812], ["O", 0.0527, 0.5883, 0.4708], ["O", 0.8772, 0.1415, 0.6609], ["O", 0.9688, 0.8287, 0.889], ["O", 0.9917, 0.7093, 0.6932], ["O", 0.1647, 0.2471, 0.8105], ["Ta", 0.0764, 0.6386, 0.5237], ["O", 0.9653, 0.5312, 0.5457], ["O", 0.6622, 0.6367, 0.9766], ["Ta", 0.9403, 0.1015, 0.7068], ["Ta", 0.1246, 0.9338, 0.7972], ["O", 0.2181, 0.7556, 0.4939], ["Ta", 0.4898, 0.4425, 0.8819], ["O", 0.4016, 0.1766, 0.9497], ["O", 0.0336, 0.1733, 0.5441], ["O", 0.5748, 0.0414, 0.7918], ["Ta", 0.6515, 0.7055, 0.617], ["O", 0.6427, 0.7342, 0.4583], ["Ta", 0.6367, 0.9593, 0.8413], ["O", 0.4748, 0.7047, 0.5211], ["O", 0.0455, 0.5732, 0.7664], ["Ta", 0.8637, 0.3243, 0.8595], ["O", 0.1645, 0.1706, 0.9782], ["Ta", 0.2725, 0.2715, 0.9393], ["O", 0.476, 0.9637, 0.5329], ["Ta", 0.6594, 0.1756, 0.9204], ["O", 0.1873, 0.4302, 0.7016], ["O", 0.7363, 0.745, 0.9055], ["O", 0.0268, 0.0553, 0.7753], ["Ta", 0.9831, 0.6923, 0.8537], ["O", 0.364, 0.3624, 0.9858], ["O", 0.1792, 0.8829, 0.7391], ["O", 0.4, 0.361, 0.4527], ["Ta", 0.6224, 0.3409, 0.79], ["O", 0.4958, 0.8199, 0.9457], ["O", 0.4094, 0.4701, 0.5357], ["O", 0.2888, 0.9459, 0.9508], ["O", 0.579, 0.3162, 0.9107], ["O", 0.2639, 0.8157, 0.8054], ["Ta", 0.6114, 0.6323, 0.4986], ["O", 0.989, 0.3892, 0.8901], ["Ta", 0.884, 0.8525, 0.5824], ["Ta", 0.1955, 0.4275, 0.6438], ["O", 0.8918, 0.0074, 0.568], ["O", 0.324, 0.5153, 0.6179], ["O", 0.5825, 0.0411, 0.4639], ["Ta", 0.562, 0.0985, 0.5156], ["O", 0.0001, 0.2436, 0.733], ["O", 0.9353, 0.1838, 0.8393], ["Ta", 0.3503, 0.8487, 0.5223], ["O", 0.1664, 0.2919, 0.6207], ["O", 0.0492, 0.6071, 0.9744], ["O", 0.38, 0.8756, 0.4593], ["O", 0.7167, 0.2645, 0.826], ["Ta", 0.2663, 0.1278, 0.845], ["O", 0.2259, 0.2045, 0.4814], ["Ta", 0.0168, 0.2282, 0.7904], ["O", 0.203, 0.2052, 0.8925], ["O", 0.3924, 0.5751, 0.8639], ["O", 0.3238, 0.7652, 0.5707], ["O", 0.1431, 0.0064, 0.8477], ["O", 0.8892, 0.8419, 0.6369], ["O", 0.9196, 0.4819, 0.7145], ["O", 0.523, 0.6201, 0.5972], ["O", 0.8528, 0.4077, 0.464], ["Ta", 0.3877, 0.8915, 0.9097], ["O", 0.0682, 0.5305, 0.6458], ["Ta", 0.0042, 0.473, 0.9422], ["O", 0.8198, 0.4928, 0.9582], ["O", 0.3523, 0.9466, 0.6659], ["O", 0.7971, 0.1237, 0.7461], ["Ta", 0.8787, 0.5337, 0.7675], ["O", 0.527, 0.8608, 0.8633], ["O", 0.3292, 0.1475, 0.72], ["O", 0.453, 0.2238, 0.5277], ["Ta", 0.5048, 0.3685, 0.5023], ["O", 0.0024, 0.772, 0.5519], ["O", 0.5234, 0.42, 0.8261], ["Ta", 0.8422, 0.7708, 0.6982], ["O", 0.1008, 0.0508, 0.6882], ["O", 0.7345, 0.6783, 0.6648], ["O", 0.6658, 0.8494, 0.7126], ["Ta", 0.7052, 0.9884, 0.7475], ["Ta", 0.8593, 0.1668, 0.5432], ["O", 0.0559, 0.0181, 0.4745], ["O", 0.8184, 0.6802, 0.7454], ["O", 0.6241, 0.1605, 0.9789], ["Ta", 0.1428, 0.0963, 0.5111], ["Ta", 0.8009, 0.49, 0.5504], ["O", 0.5305, 0.2501, 0.7547], ["O", 0.7537, 0.0135, 0.9441], ["O", 0.5962, 0.0895, 0.878], ["O", 0.2136, 0.6653, 0.7157], ["O", 0.9641, 0.3423, 0.9729], ["O", 0.1735, 0.4268, 0.9515], ["O", 0.3672, 0.0301, 0.8768], ["O", 0.5739, 0.5556, 0.9117], ["O", 0.5516, 0.5116, 0.4645], ["O", 0.8952, 0.8328, 0.9692], ["Ta", 0.0723, 0.5593, 0.7076], ["O", 0.3536, 0.374, 0.9002], ["O", 0.2056, 0.5761, 0.5493], ["O", 0.757, 0.4625, 0.8747], ["Ta", 0.2845, 0.6718, 0.8392], ["Ta", 0.7413, 0.5783, 0.9161], ["O", 0.6941, 0.1054, 0.5483], ["O", 0.8485, 0.1693, 0.4889], ["O", 0.8662, 0.8679, 0.4512]]}, "structure_after_r2scan": {"lattice_angstrom": [[11.336, 0.0, 0.0], [0.0, 11.336, 0.0], [0.0, 0.0, 32.909]], "sites_fractional": [["Ga", 0.9671, 0.9782, 0.4294], ["Ga", 0.2782, 0.2758, 0.4349], ["Ga", 0.9734, 0.4926, 0.4355], ["Ga", 0.2641, 0.7825, 0.4367], ["Ga", 0.4904, 0.9779, 0.4272], ["Ga", 0.7747, 0.2863, 0.4496], ["Ga", 0.4859, 0.4909, 0.4178], ["Ga", 0.7693, 0.7833, 0.4241], ["As", 0.1224, 0.3768, 0.3937], ["As", 0.3739, 0.1269, 0.3902], ["As", 0.1227, 0.8765, 0.3895], ["As", 0.3619, 0.637, 0.3887], ["As", 0.6362, 0.3694, 0.3882], ["As", 0.8669, 0.1379, 0.3931], ["As", 0.6249, 0.8798, 0.3815], ["As", 0.8715, 0.6246, 0.3879], ["Ga", 0.0009, 0.248, 0.3475], ["Ga", 0.2481, 0.0021, 0.3458], ["Ga", 0.002, 0.7467, 0.3455], ["Ga", 0.2425, 0.4995, 0.3462], ["Ga", 0.5037, 0.2488, 0.3457], ["Ga", 0.7545, 0.0123, 0.3446], ["Ga", 0.4985, 0.7481, 0.3435], ["Ga", 0.7488, 0.4999, 0.3443], ["As", 0.125, 0.125, 0.3014], ["As", 0.375, 0.375, 0.3014], ["As", 0.125, 0.625, 0.3014], ["As", 0.375, 0.875, 0.3014], ["As", 0.625, 0.125, 0.3014], ["As", 0.875, 0.375, 0.3014], ["As", 0.625, 0.625, 0.3014], ["As", 0.875, 0.875, 0.3014], ["Ga", 0.0, 0.0, 0.2584], ["Ga", 0.25, 0.25, 0.2584], ["Ga", 0.0, 0.5, 0.2584], ["Ga", 0.25, 0.75, 0.2584], ["Ga", 0.5, 0.0, 0.2584], ["Ga", 0.75, 0.25, 0.2584], ["Ga", 0.5, 0.5, 0.2584], ["Ga", 0.75, 0.75, 0.2584], ["As", 0.125, 0.375, 0.2153], ["As", 0.375, 0.125, 0.2153], ["As", 0.125, 0.875, 0.2153], ["As", 0.375, 0.625, 0.2153], ["As", 0.625, 0.375, 0.2153], ["As", 0.875, 0.125, 0.2153], ["As", 0.625, 0.875, 0.2153], ["As", 0.875, 0.625, 0.2153], ["Ga", 0.0, 0.25, 0.1722], ["Ga", 0.25, 0.0, 0.1722], ["Ga", 0.0, 0.75, 0.1722], ["Ga", 0.25, 0.5, 0.1722], ["Ga", 0.5, 0.25, 0.1722], ["Ga", 0.75, 0.0, 0.1722], ["Ga", 0.5, 0.75, 0.1722], ["Ga", 0.75, 0.5, 0.1722], ["As", 0.125, 0.125, 0.1292], ["As", 0.375, 0.375, 0.1292], ["As", 0.125, 0.625, 0.1292], ["As", 0.375, 0.875, 0.1292], ["As", 0.625, 0.125, 0.1292], ["As", 0.875, 0.375, 0.1292], ["As", 0.625, 0.625, 0.1292], ["As", 0.875, 0.875, 0.1292], ["Ga", 0.0024, 0.993, 0.0851], ["Ga", 0.2575, 0.2434, 0.0886], ["Ga", 0.0009, 0.4987, 0.0892], ["Ga", 0.254, 0.7504, 0.0823], ["Ga", 0.5036, 0.9931, 0.0862], ["Ga", 0.7516, 0.2509, 0.0849], ["Ga", 0.4979, 0.5008, 0.0837], ["Ga", 0.7478, 0.7551, 0.0873], ["As", 0.1327, 0.3746, 0.0505], ["As", 0.3736, 0.1126, 0.0451], ["As", 0.1249, 0.8732, 0.0378], ["As", 0.3808, 0.6282, 0.0344], ["As", 0.618, 0.3677, 0.0413], ["As", 0.8822, 0.1226, 0.0417], ["As", 0.628, 0.8747, 0.0395], ["As", 0.8764, 0.6262, 0.0495], ["Ga", 0.0376, 0.2333, 0.0071], ["Ga", 0.2395, 0.0178, 0.9958], ["Ga", 0.9951, 0.7332, 0.0011], ["Ga", 0.2595, 0.4711, 0.0017], ["Ga", 0.4811, 0.238, 0.999], ["Ga", 0.7313, 0.027, 0.9999], ["Ga", 0.5398, 0.7303, 0.991], ["Ga", 0.7391, 0.5166, 0.0098], ["O", 0.7785, 0.5672, 0.5901], ["O", 0.4353, 0.7254, 0.708], ["O", 0.9245, 0.5913, 0.9039], ["O", 0.676, 0.7729, 0.5535], ["O", 0.3395, 0.616, 0.7838], ["O", 0.8495, 0.9173, 0.7151], ["Ta", 0.3818, 0.61, 0.5721], ["Ta", 0.3059, 0.7387, 0.746], ["O", 0.2453, 0.9829, 0.5304], ["Ta", 0.246, 0.9922, 0.7038], ["O", 0.5569, 0.0208, 0.7126], ["O", 0.803, 0.2206, 0.9075], ["O", 0.7225, 0.4294, 0.7653], ["O", 0.6571, 0.4812, 0.5257], ["O", 0.2694, 0.0329, 0.7881], ["O", 0.2923, 0.7658, 0.8851], ["O", 0.776, 0.9387, 0.8694], ["O", 0.3879, 0.9145, 0.7402], ["O", 0.4001, 0.1795, 0.8154], ["O", 0.8764, 0.6006, 0.8232], ["Ta", 0.425, 0.0948, 0.7648], ["O", 0.9262, 0.3662, 0.8041], ["O", 0.1351, 0.6004, 0.8516], ["Ta", 0.5003, 0.8696, 0.6883], ["O", 0.8379, 0.3224, 0.5548], ["O", 0.6376, 0.2783, 0.4843], ["Ta", 0.8336, 0.8629, 0.9184], ["O", 0.8065, 0.6484, 0.5142], ["O", 0.7284, 0.8877, 0.7951], ["O", 0.5788, 0.8279, 0.6391], ["O", 0.0251, 0.7923, 0.8122], ["O", 0.0734, 0.5891, 0.4657], ["O", 0.8724, 0.1297, 0.6612], ["O", 0.9687, 0.8154, 0.889], ["O", 0.9736, 0.7067, 0.6936], ["O", 0.1602, 0.2306, 0.8092], ["Ta", 0.0983, 0.6419, 0.5181], ["O", 0.9911, 0.5262, 0.5407], ["O", 0.6622, 0.6275, 0.977], ["Ta", 0.9319, 0.0866, 0.707], ["Ta", 0.1226, 0.9187, 0.7971], ["O", 0.2277, 0.7595, 0.4924], ["Ta", 0.4934, 0.432, 0.8807], ["O", 0.404, 0.1705, 0.9493], ["O", 0.0266, 0.1504, 0.548], ["O", 0.5639, 0.0195, 0.7908], ["Ta", 0.6766, 0.7056, 0.6123], ["O", 0.6547, 0.7462, 0.4625], ["Ta", 0.6323, 0.9454, 0.8418], ["O", 0.4703, 0.7094, 0.5202], ["O", 0.0436, 0.5591, 0.7642], ["Ta", 0.861, 0.3122, 0.8619], ["O", 0.1663, 0.164, 0.9773], ["Ta", 0.2742, 0.265, 0.939], ["O", 0.4789, 0.9747, 0.5318], ["Ta", 0.6558, 0.1626, 0.921], ["O", 0.1717, 0.4255, 0.6939], ["O", 0.7364, 0.7332, 0.9079], ["O", 0.02, 0.0374, 0.7753], ["Ta", 0.9851, 0.6772, 0.8547], ["O", 0.3658, 0.3567, 0.9848], ["O", 0.1736, 0.8693, 0.7388], ["O", 0.4047, 0.3759, 0.4537], ["Ta", 0.6231, 0.322, 0.7889], ["O", 0.4973, 0.8131, 0.9455], ["O", 0.4296, 0.475, 0.541], ["O", 0.2882, 0.9367, 0.9504], ["O", 0.5789, 0.3032, 0.9092], ["O", 0.264, 0.8035, 0.8046], ["Ta", 0.6273, 0.6541, 0.5057], ["O", 0.9881, 0.378, 0.8904], ["Ta", 0.8503, 0.8169, 0.5521], ["Ta", 0.1926, 0.4468, 0.6368], ["O", 0.8619, 0.976, 0.5472], ["O", 0.3296, 0.5378, 0.6199], ["O", 0.5855, 0.0565, 0.4634], ["Ta", 0.5618, 0.1141, 0.5151], ["O", 0.9873, 0.2285, 0.734], ["O", 0.9333, 0.1706, 0.8407], ["Ta", 0.3587, 0.8571, 0.5219], ["O", 0.1634, 0.3211, 0.6082], ["O", 0.0497, 0.5987, 0.9745], ["O", 0.3868, 0.8817, 0.4588], ["O", 0.7179, 0.2493, 0.8257], ["Ta", 0.265, 0.1148, 0.8445], ["O", 0.2203, 0.2195, 0.4837], ["Ta", 0.0112, 0.2088, 0.7913], ["O", 0.2088, 0.1967, 0.8914], ["O", 0.4007, 0.5673, 0.8611], ["O", 0.3307, 0.7776, 0.5716], ["O", 0.141, 0.9933, 0.8473], ["O", 0.8338, 0.8011, 0.6068], ["O", 0.9122, 0.4734, 0.7132], ["O", 0.5395, 0.6246, 0.5967], ["O", 0.8624, 0.4167, 0.4678], ["Ta", 0.3864, 0.8794, 0.9097], ["O", 0.0644, 0.5501, 0.6419], ["Ta", 0.0052, 0.4642, 0.9428], ["O", 0.8206, 0.4838, 0.9596], ["O", 0.3463, 0.93, 0.6639], ["O", 0.7874, 0.1079, 0.7457], ["Ta", 0.8837, 0.5097, 0.7694], ["O", 0.5249, 0.8439, 0.8628], ["O", 0.3238, 0.1315, 0.7182], ["O", 0.4536, 0.2378, 0.524], ["Ta", 0.5143, 0.3877, 0.5015], ["O", 0.0095, 0.7702, 0.54], ["O", 0.5265, 0.4041, 0.8248], ["Ta", 0.8199, 0.746, 0.7058], ["O", 0.0936, 0.0368, 0.6888], ["O", 0.7352, 0.6649, 0.6649], ["O", 0.6508, 0.8249, 0.7173], ["Ta", 0.6952, 0.9723, 0.7472], ["Ta", 0.8562, 0.1598, 0.5405], ["O", 0.0643, 0.0263, 0.4718], ["O", 0.8056, 0.6587, 0.7521], ["O", 0.6248, 0.1519, 0.9793], ["Ta", 0.1432, 0.1008, 0.5112], ["Ta", 0.828, 0.4903, 0.5437], ["O", 0.529, 0.2297, 0.7536], ["O", 0.7536, 0.0035, 0.944], ["O", 0.5938, 0.0752, 0.8782], ["O", 0.2035, 0.6552, 0.7144], ["O", 0.964, 0.3312, 0.9718], ["O", 0.1746, 0.4178, 0.9511], ["O", 0.3659, 0.0157, 0.8753], ["O", 0.5727, 0.5424, 0.9132], ["O", 0.5489, 0.5363, 0.4677], ["O", 0.8988, 0.828, 0.9697], ["Ta", 0.06, 0.5544, 0.7032], ["O", 0.3564, 0.368, 0.8996], ["O", 0.2252, 0.5816, 0.5469], ["O", 0.7552, 0.4495, 0.8757], ["Ta", 0.2861, 0.6598, 0.8385], ["Ta", 0.7391, 0.5674, 0.9182], ["O", 0.6883, 0.1238, 0.5508], ["O", 0.85, 0.1724, 0.4867], ["O", 0.871, 0.8713, 0.4534]]}, "definitions": "The barrier for holes is the channel's valence edge less the insulator's, and that for electrons is the insulator's conduction edge less the channel's. By our own rule, the glass's valence edge passes over one filled level for every 20 anions, which in oxides usually puts it 0.2 to 0.7 eV under the highest, and with nitrogen can put it further. Its conduction edge passes over up to as many empty levels that are spread over fewer than ten atoms.", "run_times": ["r²SCAN and HSE06 on the channel's crystal in our DFT code (8 atoms): 46 s on 16 vCPUs (Intel Xeon).", "melt, quench and vibrations of the glass with PET-MAD, 6 runs (98 atoms): 900 to 1,981 s each on 4 vCPUs (AMD EPYC, Intel Xeon).", "r²SCAN relaxation of the glass in our DFT code, 6 runs (98 atoms): 135 to 507 s each on 16 vCPUs (AMD EPYC, Intel Xeon).", "levels of the glass in our DFT code, once with HSE06 and twice with dielectric-dependent PBE0, 6 runs (98 atoms): 205 to 414 s each on 16 vCPUs (AMD EPYC).", "melt and quench of the insulator on the channel with PET-MAD, 10 runs (226 atoms): 591 to 1,848 s each on 16 vCPUs (AMD EPYC, Intel Xeon).", "r²SCAN relaxation of the stack in our DFT code, 10 runs (226 atoms): 220 to 1,023 s each on 16 vCPUs (AMD EPYC, Intel Xeon)."]}